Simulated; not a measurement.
{"formula": "KUO3I", "space_group": "P2_1/m", "property": "relaxed structure and formation energy", "method": {"name": "r²SCAN", "program": "dft", "known_error": "On compounds of Pa to Cm in our tests, with or without rVV10, it missed over 50 measured formation enthalpies by 0.07 to 0.08 eV per atom and 147 volumes by 2.2% on average. Its competing phases and elements may have used any of our builds. Put on one zero, their energies agreed within 0.13 meV per atom in nine of ten, but about one magnetic run in fifty ended in another state."}, "notes": ["A learned potential took the relaxation's first steps, and DFT finished it. No distortion of lower symmetry was looked for, except any that an order of spins or orbitals brings, so the crystal may be unstable against one.", "The values with spin–orbit coupling rest on a further run, with no atom moved. All the others leave it out. With Pa to Cm we haven't tested the coupling's effect on the formation energy against measurement, and it can differ much between functionals and between programs.", "The hull is built from a list of measured and predicted phases of these elements, in the same method. Most of those were relaxed by a learned potential and then loosely by DFT, which in a few left the potential's cell as it was.", "In our tests the cohesive energies of Th to Cm missed by up to 1 eV per atom.", "A label such as O1 counts that element's sites, in the structure's order.", "The formation energy is relative to bcc K, α-U, O₂ molecules and solid I₂.", "Our list of phases has no other structure of this formula, so none was compared.", "Uranium has no stable isotope, so this crystal is radioactive.", "Where empty 5f levels set the gap, that in r²SCAN can be far narrower than a hybrid functional's, and we haven't tested it against measurement.", "With spin–orbit coupling a gap in r²SCAN is usually too narrow, so it needn't be nearer the real one than the gap without."], "structure": {"cell": {"a": 7.02, "b": 4.2, "c": 9.472, "beta": 99.76}, "sites": [["K", "2e", 0.1164, 0.25, 0.2043], ["U", "2e", 0.4056, 0.25, 0.844], ["O", "2e", 0.1608, 0.25, 0.8881], ["O", "2e", 0.5408, 0.25, 0.0789], ["O", "2e", 0.6438, 0.25, 0.7929], ["I", "2e", 0.741, 0.25, 0.4172]], "relaxed_in": "r²SCAN", "before_relaxation": {"source": "a calculated one, made by putting other elements into a structure from the Materials Project or the Crystallography Open Database and relaxing it with the learned potential PET-OMat", "space_group": "P2_1/m", "cell": {"a": 7.099, "b": 4.217, "c": 9.721, "beta": 101.67}, "sites": [["K", "2e", 0.1123, 0.25, 0.2086], ["U", "2e", 0.4084, 0.25, 0.8449], ["O", "2e", 0.1593, 0.25, 0.8779], ["O", "2e", 0.5415, 0.25, 0.0772], ["O", "2e", 0.6476, 0.25, 0.7975], ["I", "2e", 0.7357, 0.25, 0.4138]]}}, "values": {"formation_energy_eV_per_atom": -2.74, "energy_above_hull_meV_per_atom": 0, "cohesive_energy_eV_per_atom": 5.42, "band_gap_eV": 1.49, "gap_is_direct": true, "least_direct_gap_eV": 1.49, "density_g_per_cm3": 5.45, "volume_Å3_per_atom": 22.94, "magnetic_order": "none", "formation_energy_with_spin_orbit_eV_per_atom": -2.761, "band_gap_with_spin_orbit_eV": 1.04, "least_direct_gap_with_spin_orbit_eV": 1.04, "dimensions_of_bonding": 3, "is_polar": false, "nearest_neighbours_Å": {"U–O": 1.82, "K–O": 2.69, "U–I": 3.28}, "neighbours": {"K": "6 O at 2.69 to 3.39 Å, 3 I (1 at 3.58 and 2 at 4.13 Å) and 2 U at 4.05 Å [1 more O at 4.01 Å]", "U": "5 O (2 at 1.82 to 1.84 and 3 at 2.23 to 2.27 Å, the nearest two 178° apart) and 2 I at 3.28 Å [distorted UO₅I₂ pentagonal bipyramid]", "O1": "1 U at 1.84 Å and 3 K (2 at 2.90 and 1 at 3.06 Å)", "O2": "3 U (2 at 2.23 and 1 at 2.27 Å)", "O3": "1 U at 1.82 Å and 2 K at 2.69 Å", "I": "2 U at 3.28 Å and 3 K (1 at 3.58 and 2 at 4.13 Å)"}, "shortest_distances_of_other_pairs_Å": {"U–U": 3.68}, "lowest_mixture_of_other_formulas": [{"formula": "U3O8", "space_group": "Cmcm", "share_of_atoms": 0.367, "formation_energy_eV_per_atom": -3.439}, {"formula": "K2U2O7", "space_group": "P2_1", "share_of_atoms": 0.367, "formation_energy_eV_per_atom": -3.075, "structure_is_from": "the Materials Project"}, {"formula": "KI", "space_group": "Fm-3m", "share_of_atoms": 0.133, "formation_energy_eV_per_atom": -1.71, "structure_is_from": "the Materials Project"}, {"formula": "KI3", "space_group": "Pnma", "share_of_atoms": 0.133, "formation_energy_eV_per_atom": -0.872, "structure_is_by_analogy": true}], "energy_above_that_mixture_meV_per_atom": -7}, "notes_on_the_results": {"notes": ["Through its 5 O and 2 I, U shares edges with 4 U. That count leaves out K.", "The strongest bonds, judged by their lengths, form a three-dimensional network, which would be layers without the K–I bonds of 4.13 Å or more.", "No moments survive from a start with parallel spins.", "The band gap is direct, at Γ. The conduction bands are as low at the zone-boundary point k = (0.5, 0, −0.5), to within 0.01 eV. Here k is in the reciprocal axes of the conventional cell."]}, "run_times": {"relaxation_and_ground_state": ["The learned potential PET-OMat, first guess at the structure, which DFT may not use (12 atoms): 8 s on 4 vCPUs (Intel Xeon).", "r²SCAN single point, 2 runs (12 atoms): 12 s (24 k-points) and 29 s (36 k-points, spin-polarised) on 4 vCPUs (Intel Xeon).", "r²SCAN relaxation (12 atoms, 36 k-points, 12 steps): 2.4 min on 4 vCPUs (Intel Xeon).", "r²SCAN relaxation (12 atoms, 144 k-points, 2 steps): 12 s on 16 vCPUs (AMD EPYC).", "r²SCAN single point with band energies (12 atoms, 36 k-points, bands at 97 k-points): 7 s on 16 vCPUs (AMD EPYC).", "r²SCAN single point with band energies (12 atoms, 36 k-points, bands at 21 k-points): 18 s on 4 vCPUs (Intel Xeon).", "r²SCAN+SOC single point with band energies, 2 runs (12 atoms, 24 k-points): 14 s (bands at 14 k-points) and 38 s (with a search for the band edges over many further k-points) on 16 vCPUs (Intel Xeon).", "Together these used 33 vCPU-minutes."]}}